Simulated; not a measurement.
{"conductor": "Ag (fcc)", "space_group": "Fm-3m (225)", "shape": "a free-standing (111) film", "atoms_in_the_bare_cut's_repeat": "Ag3", "cover_on_the_upper_face": "Cl", "nominal_thickness_nm_at_r²SCAN's_lattice": 0.71, "series": ["The (111) films of Ag (fcc), with Cl on the upper face", "Covers on the 0.71 nm (111) film of Ag (fcc)"], "about": "The ballistic conductance counts the channels that are open along the current, with the atoms at rest. It's the most that this perfect periodic structure could pass, with ideal contacts, and isn't a resistivity: a real line conducts far less once it's longer than a mean free path, and roughness can scatter its surface's states most.", "method": "Plane-wave PAW DFT in VASP, in r²SCAN, PBEsol and RPBE, at 450 eV, with the datasets Cl and Ag, about 13 Å of vacuum and no dipole correction. The structure is r²SCAN's, and in PBEsol and RPBE it's scaled evenly to that method's own bulk volume, without being relaxed again. The self-consistent run, which gives the work function, has a Gaussian smearing of 0.06 eV, and k-points that span 96 Å or more. In its fixed potential we took the bands and their slopes at 1689 k-points in r²SCAN, on a mesh that is 4 times as fine near the Fermi level. Our own script then continued each level linearly across its cell of that mesh, found the chemical potential at 300 K, and averaged the number of open channels over the electrons' energies. The bulk's values are calculated likewise, along the same direction. The nominal thickness is that of a layer that holds the conductor's atoms at the bulk's mean volume for an atom. The adsorption energy is over the bare film and half of a molecule of Cl2, at 0 K and with no zero-point energy, so a negative one binds. 1 fΩ m² is 10⁻¹⁵ Ω m², and one quantum is 77.5 µS.", "structure_found_by": "It's a flat cut through the crystal. It keeps r²SCAN's bulk lattice along its plane, in the shortest repeat. PBEsol relaxed all its atoms, both as cut and from a shaken start with no symmetry. The shaken one ended no lower, to within 4 meV, so r²SCAN then relaxed the other. Longer repeats and other packings weren't searched, so it needn't be the lowest form, and a real film might reconstruct or break up. One Cl atom in each 2 of those repeats was then set on the upper face at 6 places in turn, and the whole film was shaken and relaxed in PBEsol. Those ended up to 0.36 eV apart, and r²SCAN relaxed the lowest, in any symmetry that it nearly had and that cost it no energy. Other coverages, other orders and starts beneath the face weren't tried. The cover has one atom in every 2 repeats of the bare film, or 6.9 per nm². It's perfectly ordered, so it changes the bands but scatters nothing. Its atoms lie 2.9 Å apart, in rows that are 5.0 Å apart and run at 60° to [10-1] and 30° to [1-21]. r²SCAN's relaxation has 0.1 eV of smearing, and k-points that span 40 Å or more. With those it also tried a start with parallel moments and one with mixed signs. No moment of 0.1 μB stayed that lowers the cell by 3 meV, so the final runs start with no spin.", "tests": "Our sums gave free electrons' exact conductance within 1% in one, two and three dimensions, but they can miscount at a node or a small gap, usually upwards, unless the mesh there is very fine. Several metals' bulk conductances are within about 1% of those that a second code, our DFT code, gave by another method, and CoSi's and CuAl2's within 3%. A finer mesh moved most tested bulks' by at most about 1%. In seven films, of Cu, Ru, Mo, NiAl, MoP, CoSi and NbAs, a cutoff of 600 eV, 5 Å more vacuum, denser k-points or a finer mesh for the bands moved r²SCAN's conductance by at most 1.1%, its excess energy by 0.4% and its work function by 0.03 eV (0.7%). ", "lab_check": "The conductance hasn't been checked against measurements. The work functions missed our check, on 24 clean faces of ten elements, in films of 1.5 nm or more, against Derry, Kern and Worth's recommended values (as arXiv:1902.07811 quotes them). On average r²SCAN's were 0.28 eV (5.9%) off, PBEsol's 0.20 eV (4.2%) and RPBE's 0.41 eV (8.7%), mostly too low, where our mark was 5%. Their changes between faces were 38 to 43% off, against a mark of 35%, though about 89% had the right sign.", "results": {"r²SCAN": {"ballistic_conductance_along": {"[10-1]": {"in_quanta_of_2e2_over_h_per_nm_of_width": 5.75, "per_area_of_the_cross_section_per_fOhm_m2": 0.626, "the_bulk's_per_fOhm_m2": 0.907, "over_the_bulk's": 0.69, "over_the_bare_film's": 0.655, "quanta_with_the_chemical_potential_shifted_by_eV": {"-0.2": 6.06, "-0.1": 6.11, "+0.1": 5.4, "+0.2": 5.49}, "conductivity_over_the_bulk's_if_all_states_had_one_lifetime": 0.455}, "[1-21]": {"in_quanta_of_2e2_over_h_per_nm_of_width": 7.14, "per_area_of_the_cross_section_per_fOhm_m2": 0.778, "the_bulk's_per_fOhm_m2": 0.868, "over_the_bulk's": 0.897, "over_the_bare_film's": 0.854, "quanta_with_the_chemical_potential_shifted_by_eV": {"-0.2": 7.68, "-0.1": 7.8, "+0.1": 6.5, "+0.2": 6.62}, "conductivity_over_the_bulk's_if_all_states_had_one_lifetime": 0.596}}, "density_of_states_at_the_chemical_potential_per_eV_and_atom_of_the_conductor": 0.441, "the_bulk's_density_of_states": 0.258, "mean_of_the_two_faces'_work_functions_eV": 5.33, "adsorption_energy_eV_per_atom": -1.24}, "PBEsol": {"lengths_scaled_by": 0.9872, "ballistic_conductance_along": {"[10-1]": {"in_quanta_of_2e2_over_h_per_nm_of_width": 5.96, "per_area_of_the_cross_section_per_fOhm_m2": 0.658, "the_bulk's_per_fOhm_m2": 0.925, "over_the_bulk's": 0.711, "over_the_bare_film's": 0.667, "quanta_with_the_chemical_potential_shifted_by_eV": {"-0.2": 6.13, "-0.1": 6.28, "+0.1": 5.45, "+0.2": 5.49}, "conductivity_over_the_bulk's_if_all_states_had_one_lifetime": 0.442}, "[1-21]": {"in_quanta_of_2e2_over_h_per_nm_of_width": 7.53, "per_area_of_the_cross_section_per_fOhm_m2": 0.831, "the_bulk's_per_fOhm_m2": 0.886, "over_the_bulk's": 0.939, "over_the_bare_film's": 0.895, "quanta_with_the_chemical_potential_shifted_by_eV": {"-0.2": 7.88, "-0.1": 8.13, "+0.1": 6.59, "+0.2": 6.62}, "conductivity_over_the_bulk's_if_all_states_had_one_lifetime": 0.585}}, "density_of_states_at_the_chemical_potential_per_eV_and_atom_of_the_conductor": 0.442, "the_bulk's_density_of_states": 0.262, "mean_of_the_two_faces'_work_functions_eV": 5.25, "adsorption_energy_eV_per_atom": -1.08}, "RPBE": {"lengths_scaled_by": 1.0253, "ballistic_conductance_along": {"[10-1]": {"in_quanta_of_2e2_over_h_per_nm_of_width": 5.79, "per_area_of_the_cross_section_per_fOhm_m2": 0.616, "the_bulk's_per_fOhm_m2": 0.867, "over_the_bulk's": 0.711, "over_the_bare_film's": 0.679, "quanta_with_the_chemical_potential_shifted_by_eV": {"-0.2": 6.01, "-0.1": 5.8, "+0.1": 5.36, "+0.2": 5.42}, "conductivity_over_the_bulk's_if_all_states_had_one_lifetime": 0.465}, "[1-21]": {"in_quanta_of_2e2_over_h_per_nm_of_width": 7.22, "per_area_of_the_cross_section_per_fOhm_m2": 0.768, "the_bulk's_per_fOhm_m2": 0.829, "over_the_bulk's": 0.926, "over_the_bare_film's": 0.884, "quanta_with_the_chemical_potential_shifted_by_eV": {"-0.2": 7.44, "-0.1": 7.22, "+0.1": 6.46, "+0.2": 6.53}, "conductivity_over_the_bulk's_if_all_states_had_one_lifetime": 0.62}}, "density_of_states_at_the_chemical_potential_per_eV_and_atom_of_the_conductor": 0.501, "the_bulk's_density_of_states": 0.284, "mean_of_the_two_faces'_work_functions_eV": 5.16, "adsorption_energy_eV_per_atom": -0.8}}, "agreement_on_the_conductance_per_area": {"[10-1]": {"range_across_methods_as_percent_of_their_mean": 7, "it_is": "below the bulk's in every method"}, "[1-21]": {"range_across_methods_as_percent_of_their_mean": 8, "it_is": "below the bulk's in every method"}}, "inside_the_film": {"about": "In r²SCAN. The shares of the conductance along [10-1] weigh each state by its projections on the atoms' spheres, which favour d orbitals.", "layers": 3, "spacings_of_the_top_layers_in_the_bulk_and_here_A": [[2.37, 2.333], [2.37, 2.365]], "the_cover": {"atoms_per_nm2": 6.9, "height_over_the_conductor's_highest_atom_A": 1.93, "bonds_within_1.25_times_its_shortest_A": {"Ag": [2.51, 2.65, 2.65]}, "percent_of_the_conductance": 16.2}, "percent_of_the_conductance_by_layer_from_the_top": [["Ag2", 23.3], ["Ag2", 30.2], ["Ag2", 30.4]]}, "structure_in_r²SCAN": {"repeat_A": [[4.3541, 2.5138, 0.0], [-1.4514, 2.5138, 0.0]], "currents'_directions": {"[10-1]": [1.0, 0.0, 0.0], "[1-21]": [0.0, -1.0, 0.0]}, "atoms_A": [["Ag", 2.964, 1.756, 7.509], ["Ag", 1.523, 0.924, 9.887], ["Ag", 0.101, 0.103, 12.16], ["Ag", 4.418, 4.271, 7.49], ["Ag", 2.971, 3.436, 9.842], ["Ag", 1.479, 2.575, 12.234], ["Cl", 3.146, 1.861, 14.167]]}, "notes_on_the_results": {"doubts": ["Cl atoms this close in their rows probably repel one another, so they bind more weakly than in a sparser cover, and their overlap may be much of the change in conductance."]}, "run_times": ["r²SCAN relaxation of a bulk crystal, in VASP (1 atoms): 16 s on 16 vCPUs (Intel Xeon).", "r²SCAN bands of a bulk crystal, in VASP (1 atoms): 154 s on 16 vCPUs (AMD EPYC).", "PBEsol relaxation of a bulk crystal, in VASP, 2 runs (1 atoms): 5 to 8 s each on 16 vCPUs (Intel Xeon).", "PBEsol bands of a bulk crystal, in VASP (1 atoms): 69 s on 16 vCPUs (AMD EPYC).", "RPBE relaxation of a bulk crystal, in VASP, 2 runs (1 atoms): 6 to 12 s each on 16 vCPUs (Intel Xeon).", "RPBE bands of a bulk crystal, in VASP (1 atoms): 113 s on 16 vCPUs (Intel Xeon).", "PBEsol relaxation of a film, in VASP, 9 runs (3 to 7 atoms): 25 to 406 s each on 16 vCPUs (AMD EPYC, Intel Xeon).", "r²SCAN relaxation of a film, in VASP, 2 runs (3 to 7 atoms): 132 to 353 s each on 16 vCPUs (AMD EPYC, Intel Xeon).", "r²SCAN single point of a film, in VASP, 5 runs (3 to 7 atoms): 76 to 391 s each on 16 vCPUs (AMD EPYC, Intel Xeon).", "r²SCAN bands of a film, in VASP, 2 runs (3 to 7 atoms): 415 to 3,640 s each on 16 vCPUs (AMD EPYC).", "r²SCAN single point of a bulk crystal, in VASP (1 atoms): 225 s on 16 vCPUs (Intel Xeon).", "PBEsol bands of a film, in VASP, 2 runs (3 to 7 atoms): 233 to 2,413 s each on 16 vCPUs (AMD EPYC).", "PBEsol single point of a bulk crystal, in VASP (1 atoms): 108 s on 16 vCPUs (AMD EPYC).", "RPBE bands of a film, in VASP, 2 runs (3 to 7 atoms): 450 to 2,413 s each on 16 vCPUs (AMD EPYC, Intel Xeon).", "RPBE single point of a bulk crystal, in VASP (1 atoms): 124 s on 16 vCPUs (AMD EPYC).", "r²SCAN relaxation of a molecule, in VASP, 2 runs (2 atoms): 20 to 36 s each on 16 vCPUs (Intel Xeon).", "r²SCAN single point of a molecule, in VASP (2 atoms): 18 s on 16 vCPUs (AMD EPYC).", "PBEsol single point of a film, in VASP (3 atoms): 116 s on 16 vCPUs (Intel Xeon).", "PBEsol relaxation of a molecule, in VASP, 2 runs (2 atoms): 10 to 11 s each on 16 vCPUs (Intel Xeon).", "PBEsol single point of a molecule, in VASP (2 atoms): 6 s on 16 vCPUs (Intel Xeon).", "RPBE single point of a film, in VASP (3 atoms): 88 s on 16 vCPUs (AMD EPYC).", "RPBE relaxation of a molecule, in VASP, 2 runs (2 atoms): 8 to 14 s each on 16 vCPUs (AMD EPYC).", "RPBE single point of a molecule, in VASP (2 atoms): 9 s on 16 vCPUs (AMD EPYC)."]}